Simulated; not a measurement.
{"formula": "Ba4SrO5", "space_group": "I4/m", "property": "Seebeck coefficient against doping and temperature", "of": {"carriers": "holes"}, "method": {"name": "Boltzmann equation at a constant relaxation time, on HSE06's bands with spin–orbit coupling, as our own script fitted them to its levels and r²SCAN's", "program": "The DFT code and BoltzTraP2 26.3.1"}, "notes": ["BoltzTraP2 interpolated the bands from 295 k-points that symmetry leaves distinct, and misses further points near the edges by about 1 meV.", "Each mass is that of one parabolic band with as many holes and the same conductivity or Seebeck coefficient.", "The values without an axis are for grains of all orientations side by side.", "While one sign of carrier conducts, the coefficient depends on how the relaxation time changes with energy, and not on its length. The second set of values has scattering in proportion to the density of states, which in doped crystals missed measurements by more, nearly always falling short, and sometimes had the wrong sign.", "Doping only moves the Fermi level in the static crystal's bands, which is crude at 10²¹ per cm³. Phonon drag and polarons are left out, and whether the crystal can be so doped or so heated isn't calculated.", "The remaining notes are on the crystal's structure and ground state.", "The gap in r²SCAN is typically 20 to 30% too narrow, by our tests."], "caution": "Some of these results are doubtful; see the notes after them.", "values": {"net_doping_per_cm3": [1e+18, 1e+19, 1e+20, 1e+21], "seebeck_coefficient_microvolt_per_K": {"300 K": [609, 412, 226, 97], "600 K": [734, 536, 341, 170], "900 K": [803, 605, 408, 222]}, "seebeck_coefficient_with_scattering_by_density_of_states_microvolt_per_K": {"300 K": [523, 326, 144, 26], "600 K": [634, 436, 242, 80], "900 K": [705, 507, 311, 131]}, "seebeck_coefficient_by_axis_microvolt_per_K": {"a": {"300 K": [603, 407, 230, 154], "600 K": [788, 590, 397, 226], "900 K": [847, 649, 452, 259]}, "c": {"300 K": [610, 413, 226, 88], "600 K": [724, 526, 330, 156], "900 K": [791, 593, 396, 211]}}, "conductivity_over_relaxation_time_1e18_per_ohm_m_s": {"300 K": [0.027, 0.27, 2.6, 21], "600 K": [0.021, 0.21, 2.0, 18], "900 K": [0.016, 0.16, 1.6, 15]}, "conductivity_over_relaxation_time_by_axis_1e18_per_ohm_m_s": {"a": {"300 K": [0.0051, 0.051, 0.48, 4.4], "600 K": [0.005, 0.05, 0.5, 5.2], "900 K": [0.0049, 0.049, 0.49, 5.0]}, "c": {"300 K": [0.07, 0.69, 6.8, 54], "600 K": [0.052, 0.52, 5.1, 43], "900 K": [0.038, 0.38, 3.8, 34]}}, "fermi_level_below_the_valence_band_top_eV": {"300 K": [-0.11, -0.05, 0.02, 0.12], "600 K": [-0.3, -0.18, -0.06, 0.09], "900 K": [-0.52, -0.34, -0.16, 0.03]}, "conductivity_mass_in_electron_masses": {"300 K": [1.1, 1.1, 1.1, 1.4], "600 K": [1.4, 1.4, 1.4, 1.6], "900 K": [1.7, 1.8, 1.8, 1.9]}, "seebeck_mass_in_electron_masses": {"300 K": [2.4, 2.5, 2.6, 3.5], "600 K": [3.2, 3.2, 3.3, 3.7], "900 K": [3.7, 3.7, 3.7, 3.9]}, "highest_power_factor_over_relaxation_time_1e10_W_per_m_K2_s": {"300 K": 20, "600 K": 51, "900 K": 71}, "doping_at_that_power_factor_per_cm3": {"300 K": 1e+21, "600 K": 1e+21, "900 K": 1e+21}, "seebeck_coefficient_at_that_power_factor_microvolt_per_K": {"300 K": 97, "600 K": 170, "900 K": 222}, "with_a_coefficient_of_at_least_100_microvolt_per_K": {"highest_power_factor_over_relaxation_time_1e10_W_per_m_K2_s": {"300 K": 20}, "doping_at_that_power_factor_per_cm3": {"300 K": 9e+20}, "seebeck_coefficient_at_that_power_factor_microvolt_per_K": {"300 K": 100}}, "gap_of_these_bands_eV": 3.45}, "structure": {"cell": {"a": 8.648, "c": 5.472}, "sites": [["Ba", "8h", 0.2024, 0.3985, 0], ["Sr", "2a", 0, 0, 0], ["O", "2b", 0, 0, 0.5], ["O", "8h", 0.0953, 0.7137, 0]], "relaxed_in": "r²SCAN", "starting_structure": "a calculated one from the Alexandria database"}, "ground_state": {"method": "r²SCAN", "program": "dft", "energy_above_hull_meV_per_atom": 15, "magnetic_order": "none"}, "notes_on_the_results": {"notes": ["The bands are r²SCAN's, corrected by a fit to HSE06's own levels at 49 k-points. Near the edges the fit misses a point that is left out of it by about 3 meV, on average.", "The bands have a gap of 3.45 eV, against a gap of 2.50 eV in r²SCAN with spin–orbit coupling.", "Within 0.3 eV of their top, the valence bands have maxima at the zone-boundary point k = (1, 0, 0) (one valley), at the zone-boundary point k = (0.5, 0.5, 0) (2 valleys, shared by 2 bands, 0.14 eV lower), at the zone-boundary point k = (1, 0, 0) (one valley, 0.20 eV lower) and at Γ (one valley, 0.26 eV lower). Here k is in the reciprocal axes of the conventional cell. Valleys with a barrier of under 15 meV between them count as one.", "The highest power factor is sought among the dopings of 10¹⁷ to 10²¹ per cm³ that give the coefficient the carriers' own sign, and leave the Fermi level within 0.5 eV of the gap. At 300, 600 and 900 K it is still rising at one of those limits. At 300 K its coefficient is under 100 μV/K in size, so the carriers' own conduction of heat would leave a poor thermoelectric."], "on_the_method": {"known_error": "In our only tests with gaps over 1 eV in r²SCAN, on three oxides and TiCoSb, whose gaps reach 2.2 eV, it fell short of all 14 measured coefficients, typically by a third."}}, "run_times": {"this_property": ["r²SCAN+SOC single point with band energies, 5 runs (10 atoms, 45 k-points): from 6 s (bands at 8 k-points) to 29 s (bands at 96 k-points) on 16 vCPUs (AMD EPYC), summing to 90 s.", "Gaussian-process model of a hybrid's correction to the bands, 3 runs: 2 to 3 s each on 4 vCPUs (AMD EPYC), summing to 7 s.", "HSE06+SOC single point with band energies, 2 runs (10 atoms, 24 k-points, light settings): 85 s (bands at 18 k-points) and 2.3 min (bands at 23 k-points) on 16 vCPUs (AMD EPYC).", "BoltzTraP2, band interpolation and Boltzmann transport (10 atoms, 15 bands, 295 irreducible k-points): 6 s on 4 vCPUs (AMD EPYC).", "BoltzTraP2, band interpolation and search for valleys (10 atoms, 15 bands, 295 irreducible k-points): 3 s on 4 vCPUs (AMD EPYC).", "Together these used 84 vCPU-minutes."]}}